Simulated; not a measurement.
{"formula": "Ac2NpO6", "space_group": "Pnnm", "property": "orbital make-up of the electronic states", "method": {"name": "r²SCAN+U (U = 1 eV on Np), with Löwdin's projections of the states", "program": "dft", "known_error": "We haven't tested it with a U on an f shell, and without a U another choice of orbitals often changes a share by 10 to 60% of itself, and typically moves a centre by 0.1 eV, or by 0.3 for an early metal's d and 0.7 for a metal's p."}, "notes": ["The DFT code projects the states on free atoms' orbitals, made orthogonal by Löwdin's method, and our own script averages over energy, so counts and shares are approximate.", "A shell's centre is the mean energy of the middle 80% of its filled states, over all its element's atoms, and its marks are the means around their 10% and 90% points. Its count includes its share of the bonds, so a formally empty shell has one too.", "What a shell has below the lowest energy that is counted, as in the 2s bands of N, O and F, is left out, so its count can be short.", "Energies are from the valence-band top, and states are counted down to −12 eV. A shell may have gaps between its marks, so its centre is a mean and needn't be a level. Weight in a distant band can pull a mark far out, and the centre too.", "The U lowers the filled states of the shell that it acts on and raises the empty ones, so these figures depend on its size.", "In reality the 5f states of Np are much changed by spin–orbit coupling and by correlation, which are left out, so their figures are only a rough guide.", "The shares of the highest filled and the lowest empty state are means over any states that are degenerate with them. Those within 0.3 eV can differ, since a flatter band nearby can outweigh that state.", "The rest of the states lies in shells that aren't named, such as most elements' outer s, or in no orbital, as between the atoms. Most metals' empty p shells aren't projected on, so their neighbours' counts and shares take in part of that weight.", "The d shells of Ac and Np are wide enough to take in part of the neighbours' states, so their weight in the filled states can be too high.", "The f shell of Ac is empty in the free atom, so its count is mixed in from other states, and its weight in the filled states depends much on the projection.", "The remaining notes are on the crystal's structure and ground state.", "The ground state's moments on neptunium are the spins alone, without the orbital moments that spin–orbit coupling brings. The real moments on neptunium, and their order, may be quite different, or they may vanish.", "With spin–orbit coupling a gap in r²SCAN+U is usually too narrow, so it needn't be nearer the real one than the gap without.", "r²SCAN+U can choose the wrong magnetic order, or give one to a crystal that really has none."], "caution": "The crystal's structure or ground state is in some doubt; see the notes after the results.", "values": {"filled_shells": {"Ac 6d": {"electrons_per_atom": 1.0, "centre_eV": -2.15, "lower_mark_eV": -3.3, "upper_mark_eV": -0.7}, "Ac 5f": {"electrons_per_atom": 0.4, "centre_eV": -1.58, "lower_mark_eV": -3.3, "upper_mark_eV": -0.5}, "Np 6d": {"electrons_per_atom": 1.6, "centre_eV": -2.89, "lower_mark_eV": -3.4, "upper_mark_eV": -2.2}, "Np 5f": {"electrons_per_atom": 3.6, "centre_eV": -1.2, "lower_mark_eV": -2.4, "upper_mark_eV": -0.1}, "O 2p": {"electrons_per_atom": 4.6, "centre_eV": -1.79, "lower_mark_eV": -3.1, "upper_mark_eV": -0.5}}, "shares_within_0.3_eV_of_the_valence_band_top_percent": {"O 2p": 47, "Np 5f": 44, "Ac 6d": 2, "Ac 5f": 1, "the rest": 6}, "shares_within_0.3_eV_of_the_conduction_band_bottom_percent": {"Np 5f": 85, "O 2p": 10, "Ac 6d": 2, "Ac 5f": 1, "the rest": 1}, "shares_of_the_highest_filled_state_percent": {"Np 5f": 61, "O 2p": 33, "Ac 5f": 1, "Ac 6d": 1, "the rest": 4}, "shares_of_the_lowest_empty_state_percent": {"Np 5f": 89, "O 2p": 6, "Ac 6d": 3, "Ac 5f": 1, "the rest": 1}, "other_spins_edge_below_the_valence_band_top_eV": 0.03, "other_spins_edge_above_the_conduction_band_bottom_eV": 0.1, "top_and_bottom_have_opposite_spins": false}, "structure": {"cell": {"a": 6.096, "b": 6.188, "c": 9.599}, "sites": [["Ac", "4e", 0, 0, 0.2841], ["Np", "2c", 0, 0.5, 0], ["O", "4g", 0.2875, 0.3408, 0], ["O", "8h", 0.1461, 0.689, 0.1561]], "relaxed_in": "r²SCAN+U (U = 1 eV on Np)", "starting_structure": "a calculated one from the Alexandria database"}, "ground_state": {"method": "r²SCAN+U", "program": "dft", "energy_above_hull_meV_per_atom": 4, "magnetic_order": "ferromagnetic", "kind_of_order_is_decided_in_this_method": false}, "notes_on_the_results": {"notes": ["The remaining notes are on the crystal's structure and ground state.", "The magnetic order is undecided, since the lowest states are too close to rank with confidence.", "The electrons with a U may settle in several states, and this is the lowest that a search found in this cell."]}, "run_times": {"this_property": ["r²SCAN+U single point with density of states (18 atoms, 48 k-points, 486-point k-mesh for the density of states, spin-polarised): 2.4 min on 16 vCPUs (Intel Xeon)."]}}